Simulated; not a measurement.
{"formula": "Ag2SiF6", "space_group": "C2/m", "property": "relaxed structure and formation energy", "method": {"name": "r²SCAN", "program": "dft", "known_error": "On oxides and halides in our tests, it missed measured formation enthalpies by 0.07 eV per atom and volumes by 1% on average. Its competing phases and elements may have used one too. Put on one zero, their energies agreed within 0.13 meV per atom in nine of ten, but about one magnetic run in fifty ended in another state."}, "notes": ["The hull is built from a list of measured and predicted phases of these elements, in the same method. Most of those were relaxed by a learned potential and then loosely by DFT, which in a few left the potential's cell as it was.", "In our tests the cohesive energies of 22 transition metals missed by 0.4 eV per atom on average, and a compound carries its elements' errors in proportion.", "A label such as F1 counts that element's sites, in the structure's order.", "The formation energy is relative to fcc Ag, diamond Si and F₂ molecules.", "r²SCAN puts Cu's and Ag's filled d levels too high, so such a compound's gap is typically 1 to 2 eV too narrow, and can close."], "values": {"formation_energy_eV_per_atom": -2.465, "energy_above_hull_meV_per_atom": 0, "cohesive_energy_eV_per_atom": 4.21, "band_gap_eV": 3.0, "gap_is_direct": false, "least_direct_gap_eV": 3.19, "density_g_per_cm3": 5.09, "volume_Å3_per_atom": 12.96, "magnetic_order": "none", "dimensions_of_bonding": 3, "is_polar": false, "nearest_neighbours_Å": {"Si–F": 1.7, "Ag–F": 2.41}, "neighbours": {"Ag": "7 F at 2.41 to 2.75 Å [2 more F at 2.93 Å]", "Si": "6 F at 1.70 Å [SiF₆ octahedron]", "F1": "1 Si at 1.70 Å and 3 Ag (1 at 2.41 and 2 at 2.75 Å)", "F2": "1 Si at 1.70 Å and 2 Ag at 2.53 and 2.55 Å"}, "shortest_distances_of_other_pairs_Å": {"Ag–Ag": 3.29, "Ag–Si": 3.35}, "lowest_mixture_of_other_formulas": [{"formula": "Ag3SiF7", "space_group": "Cm", "share_of_atoms": 0.815, "formation_energy_eV_per_atom": -2.201, "structure_is_from": "Alexandria"}, {"formula": "SiF4", "space_group": "I-43m", "share_of_atoms": 0.185, "formation_energy_eV_per_atom": -3.381, "structure_is_from": "the Materials Project"}], "energy_above_that_mixture_meV_per_atom": -45}, "structure": {"cell": {"a": 9.436, "b": 5.349, "c": 5.893, "beta": 128.36}, "sites": [["Ag", "4i", 0.2221, 0, 0.7163], ["Si", "2a", 0, 0, 0], ["F", "4i", 0.219, 0, 0.3041], ["F", "8j", 0.048, 0.2238, 0.853]], "relaxed_in": "r²SCAN", "before_relaxation": {"source": "a calculated one from the Open Quantum Materials Database", "space_group": "P2_1/c", "cell": {"a": 5.351, "b": 5.341, "c": 9.051, "beta": 125.48}, "sites": [["Ag", "4e", 0.2535, 0.0023, 0.7513], ["Si", "2a", 0, 0, 0], ["F", "4e", 0.2023, 0.5005, 0.7306], ["F", "4e", 0.231, 0.7334, 0.5122], ["F", "4e", 0.2453, 0.2199, 0.0132]]}}, "notes_on_the_results": {"notes": ["DFT reaches this structure both by itself and after a learned potential has taken the relaxation's first steps. No distortion of lower symmetry was looked for, except any that an order of spins or orbitals brings, so the crystal may be unstable against one.", "The crystal's relaxation began in space group P2_1/c with 18 atoms in the primitive cell, and ended within 0.03 Å of the higher symmetry of space group C2/m.", "Through its 7 F, Ag shares edges with 4 Ag and 3 Si, and corners with 2 Ag and 1 Si. Through its 6 F, Si shares edges with 6 Ag, and corners with 2 Ag.", "Another structure of this formula, one from our own calculations in space group P-3m1, lies 3 meV per atom above the crystal, which counts as a tie, and its volume is about 8% smaller.", "No moments survive from a start with parallel spins.", "The band gap is indirect, from the zone-boundary point k = (1, 0, 0) to Γ. The least direct gap lies at Γ. Here k is in the reciprocal axes of the conventional cell."]}, "run_times": {"relaxation_and_ground_state": ["The learned potential PET-MAD, first guess at the structure, which DFT may not use (18 atoms): 19 s on 4 vCPUs (AMD EPYC).", "r²SCAN single point, 3 runs (spin-polarised): from 15 s (9 atoms, 75 k-points) to 24 s (18 atoms, 48 k-points) on 4 vCPUs (AMD EPYC), summing to 56 s.", "r²SCAN relaxation, 5 runs: from 8 s (9 atoms, 320 k-points, 2 steps) to 17 s (18 atoms, 48 k-points, 12 steps) on 16 vCPUs (AMD EPYC), summing to 58 s.", "r²SCAN relaxation (9 atoms, 75 k-points, 2 steps): 12 s on 4 vCPUs (AMD EPYC).", "r²SCAN single point with band energies, 2 runs (9 atoms, 75 k-points): 7 s (bands at 10 k-points) and 13 s (bands at 149 k-points) on 4 vCPUs (AMD EPYC).", "Together these used 23 vCPU-minutes."]}}